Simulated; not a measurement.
{"formula": "La2Co2SnGeC", "space_group": "Cm", "property": "Mössbauer parameters", "of": {"nucleus": "119Sn"}, "method": {"name": "r²SCAN", "program": "dft", "known_error": "In our tests its isomer shifts missed 27 measured ones by 0.12 mm/s on average, and its splittings were typically a quarter off, and too large for tin(II)."}, "notes": ["The parameters are for atoms at rest. Velocities are for the γ ray of 23.87 keV. The splitting has the sign of eQVzz, for the excited level's tabulated quadrupole moment Q of −132 mb (Stone, IAEA, INDC(NDS)-0833, 2021).", "The isomer shift is against CaSnO₃ or SnO₂, from the density at the nucleus by a straight line that is fitted to the measured shifts of 27 sites. How well it ranks similar crystals hasn't been tested.", "Spin–orbit coupling is left out, which can move the gradients at and beside Sn. In our tests it moved some heavy elements' by next to nothing, and Bi's in Bi₂Se₃ by over half.", "Where the asymmetry is near 1, the signs and Vzz's axis say little.", "The remaining notes are on the crystal's structure and ground state.", "r²SCAN puts the magnetic metals Cr, Fe and Co too low in energy beside many of their compounds, so one that has been made can seem unstable, most of all where that element is among its competing phases."], "values": {"sites": {"Sn": {"isomer_shift_mm_per_s": 1.87, "quadrupole_splitting_mm_per_s": -1.12, "Vzz_1e21_V_per_m2": 11.9, "asymmetry": 0.93, "Vzz_axis": "at 60° to its shortest bond (to Co)"}}}, "structure": {"cell": {"a": 11.192, "b": 4.252, "c": 7.316, "beta": 128.05}, "sites": [["La", "2a", 0, 0, 0], ["La", "2a", 0.1121, 0, 0.6373], ["Co", "2a", 0.3641, 0, 0.5576], ["Co", "2a", 0.7255, 0, 0.0764], ["Sn", "2a", 0.3796, 0, 0.2149], ["Ge", "2a", 0.7392, 0, 0.426], ["C", "2a", 0.5472, 0, 0.8132]], "relaxed_in": "r²SCAN", "starting_structure": "a calculated one from the Open Quantum Materials Database"}, "ground_state": {"method": "r²SCAN", "program": "dft", "energy_above_hull_meV_per_atom": 51, "magnetic_order": "none"}, "notes_on_the_results": {"notes": ["By Löwdin's projections, Sn's valence shell holds 1.39 s and 2.97 p electrons, of which the p orbital along the axis of Vzz holds 0.90 electrons, and the two across it 1.04 each on average. These counts move charge from anions to cations, so they compare only between sites with like neighbours, and to about 0.03 electron. In our tests an imbalance of under 0.2 electron followed the gradient poorly. In a few test crystals an s electron was worth about +3.6 mm/s of shift, and a p electron −0.4."]}, "run_times": {"this_property": ["r²SCAN single point with electric field gradients, 2 runs (7 atoms): 41 s (1,536 k-points) and 84 s (3,200 k-points) on 16 vCPUs (AMD EPYC).", "r²SCAN single point (7 atoms, 672 k-points): 30 s on 16 vCPUs (AMD EPYC).", "Together these used 41 vCPU-minutes."]}}